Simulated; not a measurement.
{"formula": "UNiC2", "space_group": "P4/nmm", "property": "orbital make-up of the electronic states", "method": {"name": "r²SCAN, with Löwdin's projections of the states", "program": "our DFT code", "known_error": "In our tests on 61 crystals, our DFT code and VASP agreed within 0.05 eV on a centre and 1 point on a share nine times in ten, but another choice of orbitals often changes a share by 10 to 60% of itself, and typically moves a centre by 0.1 eV, or by 0.3 for an early metal's d and 0.7 for a metal's p."}, "notes": ["Our DFT code projects the states on free atoms' orbitals, made orthogonal by Löwdin's method, and our own script averages over energy, so counts and shares are approximate.", "A shell's centre is the mean energy of the middle 80% of its filled states, over all its element's atoms, and its marks are the means around their 10% and 90% points. Its count includes its share of the bonds, so a formally empty shell has one too.", "Energies are from the Fermi level, and states are counted down to −12 eV, or −17 for U 6d and C 2p. A shell may have gaps between its marks, so its centre is a mean and needn't be a level. Weight in a distant band can pull a mark far out, and the centre too.", "In reality the 5f states of U are much changed by spin–orbit coupling and by correlation, which are left out, so their figures are only a rough guide.", "Densities of states are of both spins, and are converged to about 5%, except beside narrow peaks and in dips. Those at the Fermi level are averaged over about 0.1 eV, so beside a steep edge they take in its tail.", "The rest of the states lies in shells that aren't named, such as most elements' outer s, or in no orbital, as between the atoms. Most metals' empty p shells aren't projected on, so their neighbours' counts and shares take in part of that weight.", "The d shell of U is wide enough to take in part of the neighbours' states, so its weight in the filled states and at the Fermi level can be too high.", "The remaining notes are on the crystal's structure and ground state.", "A partly filled 5f shell has several states in r²SCAN, and a calculation can end in one that is up to 0.1 eV per atom above the lowest, with another gap and another ranking of the magnetic orders. In our tests, r²SCAN's volumes for metals with moments on uranium ran from 4% too small to 7% too large. In our tests against measurement, r²SCAN bound uranium's carbides too weakly, by 0.05 to 0.3 eV per atom, and most where they have least carbon.", "DFT can miss strong correlation in the 5f bands of uranium, so the real states at the Fermi level may be quite different.", "r²SCAN can give a metal moments that are too large, or that the real one lacks, and can choose the wrong order."], "caution": "The crystal's structure or ground state is in some doubt; see the notes after the results.", "values": {"filled_shells": {"U 6d": {"electrons_per_atom": 2.6, "centre_eV": -4.15, "lower_mark_eV": null, "upper_mark_eV": -0.8}, "U 5f": {"electrons_per_atom": 2.8, "centre_eV": -1.03, "lower_mark_eV": -3.9, "upper_mark_eV": -0.2}, "Ni 3d": {"electrons_per_atom": 8.7, "centre_eV": -2.6, "lower_mark_eV": -5.0, "upper_mark_eV": -1.1}, "C 2p": {"electrons_per_atom": 3.0, "centre_eV": -4.74, "lower_mark_eV": -9.4, "upper_mark_eV": -1.5}}, "states_at_the_fermi_level_per_eV_per_atom": 0.28, "mean_states_per_eV_per_atom_in_ranges_from_the_fermi_level": {"−1.5 to 0 eV": 0.75, "−0.3 to 0 eV": 0.78, "0 to 0.3 eV": 0.33, "0 to 1.5 eV": 1.22}, "shares_at_the_fermi_level_percent": {"U 5f": 72, "U 6d": 11, "Ni 3d": 11, "C 2p": 5, "the rest": 1}, "states_at_the_fermi_level_per_eV_per_atom_of_its_element": {"U 6d": 0.13, "U 5f": 0.8, "Ni 3d": 0.12, "C 2p": 0.027}}, "structure": {"origin_choice": 2, "cell": {"a": 3.495, "c": 7.361}, "sites": [["U", "2c", 0.25, 0.25, 0.3208], ["Ni", "2a", 0.75, 0.25, 0], ["C", "2c", 0.25, 0.25, 0.6398], ["C", "2c", 0.25, 0.25, 0.8364]], "relaxed_in": "r²SCAN", "starting_structure": "a calculated one from the Materials Project"}, "ground_state": {"method": "r²SCAN", "program": "our DFT code", "energy_above_hull_meV_per_atom": 20, "magnetic_order": "ferromagnetic"}, "notes_on_the_results": {"notes": ["Part of U 6d lies far down, among the s bands, which pull its lower mark down to −11.1 eV, so that isn't given as a value.", "Within 1.5 eV of the Fermi level the density of states, per eV and atom and averaged over about 0.1 eV, is highest (3.24) at the upper end of that range. Within 1.5 eV of the Fermi level it is lowest (0.25) at +0.05 eV.", "The remaining notes are on the crystal's structure and ground state.", "The ground state's moments on uranium are the spins alone, without the orbital moments that spin–orbit coupling brings. The real moments on uranium, and their order, may be quite different, and in many such metals they vanish."]}, "run_times": {"this_property": ["Our DFT code, r²SCAN single point with density of states (8 atoms, 500 k-points, 3,249-point k-mesh for the density of states, spin-polarised): 24 s on 16 vCPUs (AMD EPYC)."]}}